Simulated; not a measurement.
{"formula": "RbBr", "space_group": "Fm-3m", "property": "the optical frequencies, with the atoms that move in each", "method": {"name": "lattice dynamics at Γ, starting from the crystal as relaxed in revPBE", "program": "our DFT code", "run_in": "revPBE", "as_run": ["Our DFT code calculated the vibrations at Γ by perturbation theory in revPBE, for the relaxed crystal."], "in_general": "The harmonic frequencies at the zone centre of the primitive cell are calculated in the ground state's own method and magnetic order, for a metal or an insulator. They leave out the longitudinal shift, anharmonicity and the rest of the zone, so they can't show that a crystal is stable. Against 15 or more crystals' measurements, r²SCAN's and HSE06's highest frequency was typically 2 or 3% off, more if soft. Our DFT code gives the force constants, or VASP the forces on displaced atoms, from which our own scripts take them. The scripts impose the crystal's symmetry and the acoustic sum rule, and find the modes."}, "notes": ["Our DFT code calculated the vibrations at Γ by perturbation theory in revPBE, for the relaxed crystal."], "structure": {"cell": {"a": 7.216}, "sites": [["Rb", "4a", 0, 0, 0], ["Br", "4b", 0.5, 0.5, 0.5]], "relaxed_in": "revPBE", "starting_structure": "a measured one from the Crystallography Open Database"}, "values": {"lowest_optical_vibration_at_Γ_in_cm⁻¹": 63, "highest_vibration_at_Γ_without_the_longitudinal_shift_in_cm⁻¹": 63}, "notes_on_the_results": {"notes": ["Optical vibrations at Γ in cm⁻¹: 63 (×3). Its kinetic energy is 52% Br and 48% Rb. In a polar crystal these are the transverse frequencies.", "Each element's frequency in cm⁻¹, if one of its atoms moved in every primitive cell, all in step, with the other atoms held, as a root mean square over sites and directions: Rb 44 and Br 45. The root mean square of all the frequencies at Γ, with the three acoustic ones as zero, is 45 cm⁻¹."]}, "run_times": {"this_calculation": ["Our DFT code, revPBE DFPT Γ-point phonons with their ground state (2 atoms, 5×5×5 k-mesh): 3 s on 4 vCPUs (Intel Xeon)."]}}